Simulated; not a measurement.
{"formula": "CaGd2Po4", "space_group": "P2/m", "property": "Mössbauer parameters", "of": {"nucleus": "155Gd"}, "method": {"name": "r²SCAN+rVV10", "program": "dft", "known_error": "In our tests its isomer shifts missed 17 measured ones by 0.02 mm/s on average, of a range of 0.7."}, "notes": ["The parameters are for atoms at rest. Velocities are for the γ ray of 86.5 keV. The coupling is eQVzz, for the ground level's tabulated quadrupole moment Q of +1270 mb (Stone, IAEA, INDC(NDS)-0833, 2021). A site's number counts its element's sites in the structure's order.", "The isomer shift is against a source in SmPd₃, from the density at the nucleus by a straight line that is fitted to the measured shifts of 17 sites. Thirteen of those sites are in closely related silicides, and none is in an oxide. In our tests on three metals, Vzz was 0.4 to 1.6 times the measured one.", "Spin–orbit coupling is left out, which can move the gradients at and beside Gd and Po. In our tests it moved some heavy elements' by next to nothing, and Bi's in Bi₂Se₃ by over half.", "The gradients are those of the magnetic state, whose order, uneven filling of the orbitals or slight distortion can give a site a gradient or an asymmetry that the structure's symmetry forbids.", "The remaining notes are on the crystal's structure and ground state.", "Nearly all the compounds of Po from which the hull is built are copies of like elements' compounds, so a missing competing phase is likelier than usual.", "The ground state's band edges weren't searched for again with spin–orbit coupling, so its gap with that may be too wide. The ground state's two gaps alone don't show whether spin–orbit coupling has inverted the bands.", "Without spin–orbit coupling, the gap in r²SCAN+rVV10 of a compound of Pb, Bi or Po can be far wider than the real one, as it is in PbTe and Bi₂Te₃.", "With spin–orbit coupling a gap in r²SCAN+rVV10 is usually too narrow, unless the bands are inverted, so it needn't be nearer the real one than the gap without.", "r²SCAN+rVV10 can choose the wrong magnetic order, or give one to a crystal that really has none."], "structure": {"cell": {"a": 7.718, "b": 4.505, "c": 7.826, "beta": 108.17}, "sites": [["Ca", "1a", 0, 0, 0], ["Gd", "1f", 0, 0.5, 0.5], ["Gd", "1g", 0.5, 0, 0.5], ["Po", "2m", 0.2516, 0, 0.7472], ["Po", "2n", 0.2612, 0.5, 0.2469]], "relaxed_in": "r²SCAN+rVV10", "starting_structure": "a guess, made by putting other elements into another crystal's structure, with its cell estimated from like compounds, by learned potentials and a fit to DFT's volumes"}, "values": {"sites": {"Gd1": {"isomer_shift_mm_per_s": 0.52, "quadrupole_coupling_mm_per_s": 1.76, "Vzz_1e21_V_per_m2": 3.99, "asymmetry": 0.2, "Vzz_axis": "towards a neighbouring Po"}, "Gd2": {"isomer_shift_mm_per_s": 0.56, "quadrupole_coupling_mm_per_s": -2.74, "Vzz_1e21_V_per_m2": -6.22, "asymmetry": 0.04, "Vzz_axis": "towards a neighbouring Po"}}, "mean_isomer_shift_mm_per_s": 0.54}, "ground_state": {"method": "r²SCAN+rVV10", "program": "dft", "energy_above_hull_meV_per_atom": 15, "magnetic_order": "antiferromagnetic"}, "notes_on_the_results": {"notes": ["No hyperfine field is given, since in our tests at Eu and Gd its contact part was 3 to 8 times the whole measured field."]}, "run_times": {"this_property": ["r²SCAN+rVV10 single point with electric field gradients (14 atoms, 80 k-points, spin-polarised): 3.1 min on 16 vCPUs (Intel Xeon)."]}}